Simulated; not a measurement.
{"formula": "MgZr2Ru5B2", "space_group": "P4/mbm", "property": "relaxed structure and formation energy", "method": {"name": "r²SCAN", "program": "dft", "known_error": "On alloys and other crystals with few anions or none in our tests, it missed measured formation enthalpies by 0.05 eV per atom and volumes by 1.5% on average. Its competing phases and elements may have used any of our builds. Put on one zero, their energies agreed within 0.13 meV per atom in nine of ten, but about one magnetic run in fifty ended in another state."}, "notes": ["A learned potential took the relaxation's first steps, and DFT finished it. No distortion of lower symmetry was looked for, except any that an order of spins or orbitals brings, so the crystal may be unstable against one.", "The hull is built from a list of measured and predicted phases of these elements, in the same method. Most of those were relaxed by a learned potential and then loosely by DFT, which in a few left the potential's cell as it was.", "In our tests the cohesive energies of 22 transition metals missed by 0.4 eV per atom on average, and a compound carries its elements' errors in proportion.", "The states at the Fermi level are averaged over about 0.1 eV.", "A label such as Ru1 counts that element's sites, in the structure's order.", "Our list of phases has no other structure of this formula, so none was compared."], "values": {"formation_energy_eV_per_atom": -0.521, "energy_above_hull_meV_per_atom": 17, "cohesive_energy_eV_per_atom": 6.22, "band_gap_eV": 0.0, "states_at_fermi_level_per_eV_per_atom": 0.76, "unenhanced_sommerfeld_coefficient_mJ_per_K2_per_mol_of_atoms": 1.79, "density_g_per_cm3": 8.95, "volume_Å3_per_atom": 13.62, "magnetic_order": "none", "dimensions_of_bonding": 3, "is_polar": false, "nearest_neighbours_Å": {"Ru–B": 2.19, "Zr–B": 2.64, "Mg–Ru": 2.66}, "neighbours": {"Mg": "8 Ru at 2.66 Å [cube]", "Zr": "3 B (1 at 2.64 and 2 at 2.85 Å), 10 Ru (2 at 2.79, 4 at 2.86 and 4 at 2.96 Å) and 2 Zr at 3.10 Å", "Ru1": "4 B at 2.27 Å, 6 Ru (4 at 2.72 and 2 at 3.10 Å) and 4 Zr at 2.79 Å", "Ru2": "2 B at 2.19 Å (90° apart), 2 Mg at 2.66 Å, 6 Ru at 2.72 to 3.10 Å and 4 Zr (2 at 2.86 and 2 at 2.96 Å)", "B": "6 Ru (4 at 2.19 and 2 at 2.27 Å) and 3 Zr (1 at 2.64 and 2 at 2.85 Å)"}, "shortest_distances_of_other_pairs_Å": {"Mg–Mg": 3.1, "Mg–Zr": 3.46}, "lowest_mixture_of_other_formulas": [{"formula": "Zr3Ru5B2", "space_group": "P4/mbm", "share_of_atoms": 0.667, "formation_energy_eV_per_atom": -0.678, "structure_is_from": "Alexandria"}, {"formula": "Mg2Ru5B4", "space_group": "Pbam", "share_of_atoms": 0.183, "formation_energy_eV_per_atom": -0.385, "structure_is_from": "the Materials Project"}, {"formula": "Mg3Ru2", "space_group": "P4_132", "share_of_atoms": 0.111, "formation_energy_eV_per_atom": -0.138, "structure_is_from": "the Materials Project"}, {"formula": "Ru", "share_of_atoms": 0.039}], "energy_above_that_mixture_meV_per_atom": 17}, "structure": {"cell": {"a": 9.368, "c": 3.103}, "sites": [["Mg", "2a", 0, 0, 0], ["Zr", "4g", 0.1752, 0.6752, 0], ["Ru", "2c", 0, 0.5, 0.5], ["Ru", "8j", 0.072, 0.2193, 0.5], ["B", "4g", 0.3748, 0.8748, 0]], "relaxed_in": "r²SCAN", "before_relaxation": {"source": "a calculated one from the Alexandria database", "space_group": "P4/mbm", "cell": {"a": 9.448, "c": 3.122}, "sites": [["Mg", "2a", 0, 0, 0], ["Zr", "4g", 0.1757, 0.6757, 0], ["Ru", "2c", 0, 0.5, 0.5], ["Ru", "8j", 0.0716, 0.2197, 0.5], ["B", "4g", 0.3748, 0.8748, 0]]}}, "notes_on_the_results": {"notes": ["The formation energy is relative to hcp Mg, ω-Zr (lower in r²SCAN than its usual form), hcp Ru and α-rhombohedral B.", "No lower state came from starting with parallel or opposed spins."]}, "run_times": {"relaxation_and_ground_state": ["The learned potential PET-MAD, first guess at the structure, which DFT may not use (20 atoms): 12 s on 4 vCPUs (Intel Xeon).", "r²SCAN single point, 7 runs (20 atoms): from 14 s (112 k-points, light settings) to 37 s (112 k-points, spin-polarised, light settings) on 4 vCPUs (Intel Xeon), summing to 3.0 min.", "r²SCAN single point, 6 runs: from 12 s to 29 s (both of those: 20 atoms, 112 k-points, spin-polarised, light settings) on 16 vCPUs (Intel Xeon), summing to 2.0 min.", "r²SCAN relaxation, 2 runs (20 atoms): 8 s (324 k-points, 3 steps) and 12 s (144 k-points, 5 steps) on 16 vCPUs.", "r²SCAN single point with band energies (20 atoms, 162 k-points, bands at 114 k-points): 9 s on 16 vCPUs (AMD EPYC).", "Together these used 53 vCPU-minutes."]}}